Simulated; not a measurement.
{"formula": "TiV4Mo5", "space_group": "P4/mmm", "property": "optical response and colour of a metal", "method": {"name": "r²SCAN", "program": "dft", "known_error": "In our tests on 21 metals, its reflectance near 633 nm missed the measured one by 4 percentage points in the median, but by 19 to 28 in copper, TiN and AuAl₂, and in an earlier test by 38 in VN."}, "notes": ["The spectrum is that of independent particles, without local fields or spin–orbit coupling. The free electrons' damping isn't calculated, but taken as 0.1 eV. The transitions between bands are smeared by 0.1 eV, and their lifetimes, which would smooth peaks and dips, are left out.", "A reflectance is a flat surface's at normal incidence, and the colour is that of its mirror reflection in daylight. They and ε are means over polarisations. The film is free-standing and has that mean ε, and the sunlight is AM1.5G. The sphere is far smaller than the wavelength, and a value for a range is a mean over photon energy. The dip is the lowest clear local minimum from 390 to 750 nm, and its place is only rough.", "The lowest plasmon is taken as the first energy at which ε₁ rises through zero with an ε₂ under 2, or under 5 if that zero is sharp. The strongest peak of energy loss can lie far higher. Over 8 eV ε₁ often grazes zero, so the plasmon can be many eV wide, and another zero could have counted. Its energy hasn't been tested against measurement."], "structure": {"cell": {"a": 3.067, "c": 15.466}, "sites": [["Ti", "1a", 0, 0, 0], ["V", "2g", 0, 0, 0.2033], ["V", "2g", 0, 0, 0.4015], ["Mo", "1d", 0.5, 0.5, 0.5], ["Mo", "2h", 0.5, 0.5, 0.1069], ["Mo", "2h", 0.5, 0.5, 0.303]], "relaxed_in": "r²SCAN", "starting_structure": "a calculated one from the Alexandria database"}, "values": {"unscreened_plasma_energy_of_free_electrons_eV": 6.81, "least_unscreened_plasma_energy_over_polarisations_eV": 5.9, "polarisation_of_plasmon_and_onset": "across c", "lowest_plasmon_eV": 11.21, "interband_onset_eV": null, "reflectance_percent": {"450 nm": 56, "550 nm": 60, "633 nm": 59, "650 nm": 59}, "permittivity_at_633_nm": {"ε1": -1.2, "ε2": 28}, "dip_in_reflectance": {"wavelength_nm": 430, "reflectance_percent": 55}, "interband_ε2": {"0.5 eV": 80, "0.75 eV": 40, "1 eV": 27, "1.25 eV": 28, "1.5 eV": 29, "2 eV": 27, "3 eV": 23, "5 eV": 15}, "plasmonic_quality_−ε1/ε2_at_633_nm": 0.04, "colour_CIELAB": {"L*": 82, "a*": -2, "b*": 3, "C*": 3}, "sunlight_absorbed_by_an_opaque_piece_percent": 33, "daylight_through_a_10_nm_film_percent": 15, "width_of_hyperbolic_range_eV": 0.0, "absorption_of_a_small_sphere_in_water_um2_per_um3": {"400 to 700 nm": 10, "700 to 1350 nm": 4.1}, "mean_interband_ε2_from_800_to_2500_nm": 36}, "ground_state": {"method": "r²SCAN", "program": "dft", "energy_above_hull_meV_per_atom": 28, "magnetic_order": "none"}, "notes_on_the_results": {"notes": ["The free electrons' plasma energy is 6.81 eV (7.2 across c and 5.9 along c). The plasmon is given for light polarised across c, where the crystal conducts best. That polarisation's ε₁ first rises through zero at 2.86 eV, but with an ε₂ of 22 that is too damped to count as a plasmon. The lowest zero that is sharp, or has little loss, is the plasmon at 11.21 eV.", "Up to 8 eV, the mean ε₂ of the transitions between bands has a local peak of 4.0 at 7.6 eV. For light polarised across c, the ε₂ of the transitions between bands is already over 1 at 0.3 eV, the lowest energy that is looked at, so no onset is given. A clear window, in which it stays under 1 just above the plasmon, is looked for only where the plasmon lies under 5 eV.", "The absorption of a small sphere of it in water has no strong, clear peak between 0.5 and 5 eV, but rises to 26 μm² per μm³ by 5 eV. The sphere's plasmon needs ε₁ near −3.5 and a small ε₂.", "From 3.26 eV to 3.33 eV, ε₁ is negative for one polarisation and positive for another, and that is the widest of several such stretches. But to count as hyperbolic it has to be larger in size than ε₂ in both, and no such range is 0.05 eV wide. Within that stretch it comes nearest at 3.30 eV, where ε is −0.38 + 24i across c and 0.33 + 25i along c."]}, "run_times": {"this_property": ["r²SCAN single point with independent-particle optics (10 atoms, 392 k-points, 165 bands, k·p interpolation between the k-points): 2.5 min on 4 vCPUs (AMD EPYC)."]}}